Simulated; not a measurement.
{"formula": "Cr3C2", "space_group": "Pnma", "property": "an error bar on a formation energy", "method": {"name": "BEEF-vdW's ensemble, starting from the crystal as relaxed in r²SCAN", "program": "VASP 6.6.1", "settings": {"compare": "elements"}, "run_in": "BEEF-vdW", "as_run": ["Energies in BEEF-vdW, by VASP. Each spread is one standard deviation over its ensemble of functionals, with the structures and densities held.", "The crystal was relaxed again in BEEF-vdW, from its ground state's magnetic order, and its volume fell by 1.4% and it lost its moments."], "by_quantity": ["formation energy: BEEF-vdW, with its ensemble's spread"], "in_general": "The crystal, its elements and competing phases are relaxed in BEEF-vdW, a trained functional with an ensemble of variants (Wellendorff et al., 2012). Of our 124 nonmagnetic compounds, 65% had a measured enthalpy within one spread. BEEF-vdW's formation enthalpies were 0.18 eV per atom too shallow for insulators, 0.12 for carbides, nitrides and borides, and about right for intermetallics. The spread misses errors that all variants share, as in NiO. VASP gives the energies, their parts, forces and stresses, and ASE makes the ensemble's members from the parts. Our own scripts step the structures to their minima, take differences between phases, and work out the members' spread and shares."}, "notes": ["Energies in BEEF-vdW, by VASP. Each spread is one standard deviation over its ensemble of functionals, with the structures and densities held.", "It wasn't set against any competing phase.", "All the ensemble's functionals are GGAs, so its spread leaves out what a U or exact exchange would do to d or f electrons with moments. Our 124 test compounds had no moments."], "values": {"formation_energy_in_BEEF-vdW_in_eV_per_atom": -0.068, "spread_of_the_formation_energy_over_BEEF-vdW's_ensemble_in_eV_per_atom": 0.143}, "structure": {"cell": {"a": 5.544, "b": 2.795, "c": 11.504}, "sites": [["Cr", "4c", 0.0233, 0.25, 0.0971], ["Cr", "4c", 0.181, 0.25, 0.7269], ["Cr", "4c", 0.3674, 0.25, 0.9303], ["C", "4c", 0.0982, 0.25, 0.294], ["C", "4c", 0.2338, 0.25, 0.5461]], "relaxed_in": "r²SCAN", "starting_structure": "a measured one from the Crystallography Open Database"}, "notes_on_the_results": {"notes": ["The crystal was relaxed again in BEEF-vdW, from its ground state's magnetic order, and its volume fell by 1.4% and it lost its moments.", "Formation energy: −0.068 eV per atom, with a spread of 0.143, from antiferromagnetic bcc Cr (space group Im-3m) and graphite (space group P6_3/mmc)."], "on_the_method": {"uncertainty_of_the_calculation": {"formation energy": "0.14 eV per atom"}}}, "run_times": {"this_calculation": ["VASP, BEEF-vdW single point, 3 runs (20 atoms): from 3.5 min (288 k-points) to 16 min (288 k-points, spin-polarised) on 32 vCPUs, summing to 25 min.", "The learned potential PET-OMat, finite-difference Hessian to precondition DFT's relaxation, 3 runs (20 atoms): 7 to 11 s each on 4 vCPUs (AMD EPYC), summing to 26 s.", "VASP, BEEF-vdW relaxation, 3 runs (20 atoms): from 8.3 min (288 k-points, 3 steps) to 19 min (112 k-points, spin-polarised, 4 steps) on 32 vCPUs (Intel Xeon), summing to 46 min.", "VASP, BEEF-vdW single point with its error ensemble (20 atoms, 288 k-points): 6.9 min on 32 vCPUs (AMD EPYC).", "VASP, BEEF-vdW single point with its error ensemble, 2 runs: 32 s (4 atoms, 3,872 k-points) and 37 s (2 atoms, 4,394 k-points, spin-polarised) on 16 vCPUs (AMD EPYC).", "Together these used 42 vCPU-hours."]}}